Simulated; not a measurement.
{"formula": "BaMo2F8", "space_group": "Immm", "property": "Bader charges", "method": {"name": "r²SCAN+U (U = 2.7 eV on Mo), with Bader's analysis of the density", "program": "our DFT code", "known_error": "In our tests on over 100 crystals, our DFT code's and VASP's mean charges of an element differed by 0.01 e in the median, and by about 0.3 e at most, in perchlorates, where our DFT code's match a calculation with all the electrons."}, "notes": ["A Bader charge is not an oxidation state: in a salt it's usually smaller, and in an alloy it also counts how the atoms share the space.", "Our own script averages the atoms' charges, and gives any maximum of the density on a bond between two like atoms of a non-metal or metalloid to those atoms.", "The remaining notes are on the crystal's structure and ground state.", "The gap in r²SCAN+U may be too narrow, but a U on Mo or W can also open a gap in a crystal that is really a metal.", "r²SCAN+U can choose the wrong magnetic order, or give one to a crystal that really has none."], "caution": "The crystal's structure or ground state is in some doubt; see the notes after the results.", "values": {"mean_charges_e": {"Ba": 1.76, "Mo": 2.18, "F": -0.76}, "mean_basin_volumes_Å3": {"Ba": 23.0, "Mo": 13.0, "F": 14.0}}, "structure": {"cell": {"a": 4.125, "b": 8.226, "c": 9.511}, "sites": [["Ba", "2a", 0, 0, 0], ["Mo", "4j", 0.5, 0, 0.3227], ["F", "4g", 0, 0.3431, 0], ["F", "4i", 0, 0, 0.3099], ["F", "8l", 0, 0.3472, 0.3434]], "relaxed_in": "r²SCAN+U (U = 2.7 eV on Mo)", "starting_structure": "a calculated one from the Alexandria database"}, "ground_state": {"method": "r²SCAN+U", "program": "our DFT code", "energy_above_hull_meV_per_atom": 43, "magnetic_order": "antiferromagnetic"}, "notes_on_the_results": {"notes": ["The remaining notes are on the crystal's structure and ground state.", "The crystal's relaxation began in space group C2/m with 11 atoms in the primitive cell, and ended within 0.03 Å of the higher symmetry of space group Immm.", "A U works against bonds between atoms of Mo or W, and favours moments in their place. In this crystal, atoms of Mo or W have moments, and their polyhedra share edges or faces. Not all such neighbours really bond. But if these do, their moments, their couplings and the gap may be false, and a form with shorter bonds may be more stable."]}, "run_times": {"this_property": ["Our DFT code, r²SCAN+U single point with Bader charges (22 atoms, 144 k-points, spin-polarised): 36 s on 16 vCPUs (AMD EPYC)."]}}